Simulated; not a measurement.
{"formula": "BiF3", "space_group": "Cmcm", "property": "relaxed structure and formation energy", "method": {"name": "r²SCAN+rVV10", "program": "dft", "known_error": "On layered crystals in our tests, it missed measured formation enthalpies by 0.08 eV per atom and volumes by 1.9% on average; but in 131 F-rich crystals, r²SCAN+rVV10, mostly without a U, made every volume smaller than the measured one, by 6% on average. Its competing phases and elements may have used any of our builds. Put on one zero, their energies agreed within 0.13 meV per atom in nine of ten, but about one magnetic run in fifty ended in another state."}, "notes": ["The values with spin–orbit coupling rest on a further run, with no atom moved. All the others leave it out. In our tests on four compounds of Pb, formation energies lay 0.12 eV per atom below measured enthalpies on average without the coupling, and 0.03 below with it.", "The hull is built from a list of measured and predicted phases of these elements, in the same method. Most of those were relaxed by a learned potential and then loosely by DFT, which in a few left the potential's cell as it was.", "Without spin–orbit coupling, which lowers free atoms of Tl, Pb, Bi and Po, the cohesive energy is too high.", "A label such as F1 counts that element's sites, in the structure's order.", "The formation energy is relative to rhombohedral Bi and F₂ molecules.", "Without spin–orbit coupling, the gap in r²SCAN+rVV10 of a compound of Pb, Bi or Po can be far wider than the real one, as it is in PbTe and Bi₂Te₃.", "With spin–orbit coupling a gap in r²SCAN+rVV10 is usually too narrow, so it needn't be nearer the real one than the gap without."], "caution": "Some of these results are doubtful; see the notes after them.", "values": {"formation_energy_eV_per_atom": -2.616, "energy_above_hull_meV_per_atom": 54, "cohesive_energy_eV_per_atom": 3.92, "band_gap_eV": 4.92, "gap_is_direct": false, "least_direct_gap_eV": 5.37, "density_g_per_cm3": 8.58, "volume_Å3_per_atom": 12.87, "magnetic_order": "none", "formation_energy_with_spin_orbit_eV_per_atom": -2.466, "band_gap_with_spin_orbit_eV": 4.26, "least_direct_gap_with_spin_orbit_eV": 4.7, "dimensions_of_bonding": 3, "is_polar": false, "nearest_neighbours_Å": {"Bi–F": 2.27}, "neighbours": {"Bi": "9 F at 2.27 to 2.59 Å", "F1": "3 Bi (2 at 2.31 and 1 at 2.39 Å)", "F2": "3 Bi (1 at 2.27 and 2 at 2.59 Å)"}, "shortest_distances_of_other_pairs_Å": {"Bi–Bi": 3.98}, "lowest_mixture_of_other_formulas": [{"formula": "Bi2F7", "space_group": "P2_1/m", "share_of_atoms": 0.964, "formation_energy_eV_per_atom": -2.425, "structure_is_by_analogy": true}, {"formula": "Bi", "share_of_atoms": 0.036}], "energy_above_that_mixture_meV_per_atom": -279}, "measured": ["Measured on BiF3 (phase not stated): cohesive energy 3.47 eV per atom (heats of formation).", "Measured on BiF3 (phase not stated): density 8.3 g/cm³.", "Measured on BiF3 (cubic, Fm-3m): density 8.3 g/cm³ (298 K).", "Measured on BiF3 (phase not stated): formation enthalpy -909.2 kJ/mol (298.15 K).", "Measured on BiF3 (phase not stated): formation enthalpy -900 kJ/mol (298 K).", "Measured on BiF3 (phase not stated): formation enthalpy -2.33 eV/atom (298 K).", "Measured on BiF3 (Fm-3m): volume 12.09 Å³/atom (295 K, diffraction)."], "structure": {"cell": {"a": 6.909, "b": 7.492, "c": 3.978}, "sites": [["Bi", "4c", 0, 0.2378, 0.25], ["F", "4c", 0, 0.9184, 0.25], ["F", "8g", 0.1925, 0.6313, 0.25]], "relaxed_in": "r²SCAN+rVV10", "before_relaxation": {"source": "a calculated one from the Alexandria database", "space_group": "Cmcm", "cell": {"a": 7.058, "b": 9.577, "c": 3.7}, "sites": [["Bi", "4c", 0, 0.2389, 0.25], ["F", "4c", 0, 0.8988, 0.25], ["F", "8g", 0.193, 0.6509, 0.25]]}}, "notes_on_the_results": {"notes": ["DFT reaches this structure both by itself and after a learned potential has taken the relaxation's first steps. No distortion of lower symmetry was looked for, except any that an order of spins or orbitals brings, so the crystal may be unstable against one.", "The crystal's relaxation moved far from the starting structure.", "Through its 9 F, Bi shares faces with 2 Bi, and edges with 6 Bi.", "The crystal's strongest bonds, judged by their lengths, formed layers before its relaxation, and now form a three-dimensional network. A bond that joins them, Bi–F, has shortened from 3.26 to 2.39 Å.", "The crystal lies 54 meV per atom above another structure of this formula, one from the Materials Project in space group Pnma. That structure has a formation energy of −2.671 eV per atom and 13.2 Å³ per atom, and is listed with 16 atoms in its primitive cell. On its own mesh of k-points, that structure's gap is 5.7 eV in r²SCAN+rVV10.", "No moments survive from a start with parallel spins.", "The band gap is indirect, from a point near k = (0.67, 0, 0.4) to the zone-boundary point k = (0, 1, 0). The least direct gap lies at a point near k = (0.92, 0, 0). Here k is in the reciprocal axes of the conventional cell."]}, "run_times": {"relaxation_and_ground_state": ["The learned potential PET-MAD, first guess at the structure, which DFT may not use (8 atoms): 16 s on 4 vCPUs (AMD EPYC).", "r²SCAN+rVV10 single point, 3 runs (8 atoms): from 4 s (54 k-points) to 9 s (72 k-points, spin-polarised) on 4 vCPUs (Intel Xeon), summing to 22 s.", "r²SCAN+rVV10 relaxation, 3 runs (8 atoms): from 8 s (54 k-points, 4 steps) to 17 s (90 k-points, 9 steps) on 4 vCPUs (Intel Xeon), summing to 40 s.", "r²SCAN+rVV10 relaxation (8 atoms, 360 k-points, 2 steps): 3 s on 16 vCPUs (AMD EPYC).", "r²SCAN+rVV10 single point with band energies, 3 runs (8 atoms, 90 k-points): from 4 s (bands at 10 k-points) to 9 s (bands at 98 k-points) on 4 vCPUs (Intel Xeon), summing to 20 s.", "r²SCAN+rVV10+SOC single point with band energies (8 atoms, 54 k-points, bands at 13 k-points): 9 s on 4 vCPUs (Intel Xeon).", "r²SCAN+rVV10+SOC single point with band energies (8 atoms, 54 k-points, with a search for the band edges over many further k-points): 6 s on 16 vCPUs (Intel Xeon).", "Together these used 9.5 vCPU-minutes."]}}